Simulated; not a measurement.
{"formula": "C11H13ClN2O2", "space_group": "P2_1", "property": "spin–orbit splittings at the band edges", "method": {"name": "r²SCAN with spin–orbit coupling", "program": "dft", "known_error": "In our tests on 11 semiconductors with no atom heavier than tellurium, r²SCAN's split-off energies were typically 5% under the measured ones (in Carrier and Wei, arXiv:cond-mat/0403409), while its gaps are usually too narrow, and its spin splittings have had only one test against measurement (Sakano et al., arXiv:1205.3005)."}, "notes": ["The bands, and so the gap, were made self-consistent with spin–orbit coupling, with no atom moved.", "Coordinates of k are in the reciprocal axes of the conventional cell.", "The remaining notes are on the crystal's structure and ground state.", "In a crystal of molecules, the gap in r²SCAN+rVV10 was typically 35 to 45% narrower than by G₀W₀ in our tests."], "structure": {"cell": {"a": 7.394, "b": 5.247, "c": 14.329, "beta": 99.12}, "sites": [["C", "2a", 0.0016, 0, 0.3384], ["C", "2a", 0.0213, 0.7832, 0.3986], ["C", "2a", 0.1562, 0.1463, 0.3293], ["C", "2a", 0.188, 0.5172, 0.7023], ["C", "2a", 0.1899, 0.7095, 0.4492], ["C", "2a", 0.2738, 0.3148, 0.6666], ["C", "2a", 0.2721, 0.7167, 0.7703], ["C", "2a", 0.3089, 0.6305, 0.8737], ["C", "2a", 0.3237, 0.0728, 0.3791], ["C", "2a", 0.3408, 0.8577, 0.4383], ["C", "2a", 0.4406, 0.4081, 0.89], ["H", "2a", 0.0415, 0.7051, 0.8927], ["H", "2a", 0.079, 0.3917, 0.8775], ["H", "2a", 0.1545, 0.532, 0.9799], ["H", "2a", 0.1463, 0.312, 0.2837], ["H", "2a", 0.1787, 0.0233, 0.5677], ["H", "2a", 0.1825, 0.8834, 0.7663], ["H", "2a", 0.2031, 0.5415, 0.4938], ["H", "2a", 0.323, 0.8082, 0.1365], ["H", "2a", 0.3692, 0.7897, 0.917], ["H", "2a", 0.4035, 0.7816, 0.7535], ["H", "2a", 0.4163, 0.2605, 0.6793], ["H", "2a", 0.4451, 0.1823, 0.372], ["H", "2a", 0.4746, 0.8054, 0.4758], ["O", "2a", 0.4092, 0.2148, 0.9313], ["O", "2a", 0.4101, 0.9544, 0.1467], ["N", "2a", 0.1361, 0.5588, 0.9072], ["N", "2a", 0.1487, 0.1752, 0.6062], ["Cl", "2a", 0.111, 0.5607, 0.1247]], "relaxed_in": "r²SCAN+rVV10", "starting_structure": "a measured one from the Crystallography Open Database"}, "values": {"r²SCAN_gap_without_the_coupling_eV": 3.47, "r²SCAN_gap_with_the_coupling_eV": 3.47, "valence_top_at": "near k = (0.5, 0.46, −0.42)", "conduction_bottom_at": "near k = (0, 0.44, 0.02)", "valence_spin_splitting_meV": 0, "conduction_spin_splitting_meV": 0}, "ground_state": {"method": "r²SCAN+rVV10", "program": "dft", "energy_above_hull_meV_per_atom": 155, "magnetic_order": "none"}, "notes_on_the_results": {"notes": ["Without the coupling, neither edge is a threefold level that lies clear of the other bands, so no split-off energy is given.", "Spins at the valence edge: the band's two branches lie within 1 meV of each other. The edge lies 0.062 Å⁻¹ from the zone-boundary point k = (0.5, 0.5, −0.5), where time reversal makes them meet, and 7.4 meV higher than the band there. That is more than the splitting, so the edge has been moved by something else, and no linear coefficient describes it.", "Spins at the conduction edge: the band's two branches lie within 1 meV of each other. The edge lies 0.075 Å⁻¹ from the zone-boundary point k = (0, 0.5, 0), where time reversal makes them meet, and 11 meV lower than the band there. That is more than the splitting, so the edge has been moved by something else, and no linear coefficient describes it."]}, "run_times": {"this_property": ["r²SCAN single point, 2 runs (58 atoms): 9 s (18 k-points) and 27 s (80 k-points) on 16 vCPUs (Intel Xeon).", "r²SCAN single point with band energies, 3 runs (58 atoms, 18 k-points): from 13 s (bands at 12 k-points) to 22 s (bands at 55 k-points) on 16 vCPUs (AMD EPYC), summing to 50 s.", "r²SCAN+SOC single point with band energies (58 atoms, 18 k-points, with a search for the band edges over many further k-points): 3.0 min on 16 vCPUs (Intel Xeon).", "Together these used 71 vCPU-minutes."]}}